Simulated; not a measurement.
{"formula": "Li2MgIn", "space_group": "Fm-3m", "property": "Bader charges", "method": {"name": "r²SCAN, with Bader's analysis of the density", "program": "our DFT code", "known_error": "In our tests on over 100 crystals, our DFT code's and VASP's mean charges of an element differed by 0.01 e in the median, and by about 0.3 e at most, in perchlorates, where our DFT code's match a calculation with all the electrons."}, "notes": ["A Bader charge is not an oxidation state: in a salt it's usually smaller, and in an alloy it also counts how the atoms share the space.", "Our own script averages the atoms' charges, and gives any maximum of the density on a bond between two like atoms of a non-metal or metalloid to those atoms.", "Electrons between the atoms, as in an electride, count as an atom's unless the density has a maximum there.", "The remaining notes are on the crystal's structure and ground state.", "A real form can lie above another if it is made at high pressure or temperature. DFT can also misrank two forms, as r²SCAN puts rutile above anatase, and hcp Co above bcc."], "structure": {"cell": {"a": 6.675}, "sites": [["Li", "8c", 0.25, 0.25, 0.25], ["Mg", "4a", 0, 0, 0], ["In", "4b", 0.5, 0.5, 0.5]], "relaxed_in": "r²SCAN", "starting_structure": "a calculated one from the Materials Project"}, "values": {"mean_charges_e": {"Li": 0.83, "Mg": 0.99, "In": -2.66}, "mean_basin_volumes_Å3": {"Li": 3.7, "Mg": 13.3, "In": 53.6}}, "ground_state": {"method": "r²SCAN", "program": "our DFT code", "energy_above_hull_meV_per_atom": 23, "magnetic_order": "none"}, "notes_on_the_results": {"notes": ["The remaining notes are on the crystal's structure and ground state.", "The crystal lies 23 meV per atom above another structure of this formula, one built by analogy with a form of Li₂MgSi, in space group P-43m."]}, "run_times": {"this_property": ["Our DFT code, r²SCAN single point with Bader charges (4 atoms, 14×14×14 k-mesh): 8 s on 4 vCPUs (AMD EPYC)."]}}